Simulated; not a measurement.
{"formula": "Ba3Hf2TiO9", "space_group": "P-3m1", "property": "large polarons", "method": {"name": "r²SCAN, by Fröhlich's model and Feynman's solution of it, from the band masses, the Born charges and the vibrations at Γ", "program": "dft", "known_error": "In our tests on six simple semiconductors and halides, the electrons' coupling lay within 20% of the value that follows from measurements in five (listed by Devreese, arXiv:cond-mat/0004497) and was half of it in CuCl (whose measured phonon we took from memory), and holes, edges of d or f bands and compounds of Pb, Bi or Po weren't tested."}, "notes": ["Spin–orbit coupling is left out. Where an edge is made of the levels of Hf, other than s levels, it can change that carrier's mass severalfold, and the other values change with the mass.", "Masses are in electron masses, at the polar phonons' energy from each band edge, and α is the Fröhlich coupling. The model leaves out short-range forces, which can trap a carrier whatever its α.", "The remaining notes are on the crystal's structure and ground state.", "In a wide-gap oxide of Ti, V, Nb, Ta, Mo or W, the gap in r²SCAN is typically 0 to 15% below the measured edge of absorption, by our tests."], "caution": "Some of these results are doubtful; see the notes after them.", "structure": {"cell": {"a": 5.816, "c": 7.128}, "sites": [["Ba", "1a", 0, 0, 0], ["Ba", "2d", "1/3", "2/3", 0.3363], ["Hf", "2d", "1/3", "2/3", 0.8284], ["Ti", "1b", 0, 0, 0.5], ["O", "3e", 0.5, 0, 0], ["O", "6i", 0.162, 0.838, 0.6606]], "relaxed_in": "r²SCAN", "starting_structure": "a calculated one from the Alexandria database"}, "values": {"electron_frohlich_coupling": 2.66, "electron_polaron_binding_meV": 205, "electron_polaron_mass_m_e": 1.6, "hole_frohlich_coupling": 3.63, "hole_polaron_binding_meV": 285, "hole_polaron_mass_m_e": 4.6, "mean_longitudinal_polar_phonon_meV": 74}, "ground_state": {"method": "r²SCAN", "program": "dft", "energy_above_hull_meV_per_atom": 5, "magnetic_order": "none"}, "notes_on_the_results": {"notes": ["ε∞ is 4.79 and ε₀ is 63.9, and 1/ε∞ − 1/ε₀, as a mean over directions, is 0.193. The longitudinal polar modes that screen most lie between 53 and 84 meV.", "Electrons, at Γ: the conductivity mass is 0.93, and α uses ⟨√m⟩² = 1.0, over 3 bands. Summed over the polar modes, α is 2.66, and with a mean phonon of 74 meV the length √(ħ/2mω) is 7.1 Å. The polaron is bound by 205 meV, and its mass is 1.6. The bands' mixing, which is left out, would make the polaron heavier. By direction and band, the masses run from about 0.55 to 4.4 or more, so one mass stands for them only roughly.", "Holes, at A: the conductivity mass is 2.0, and α uses ⟨√m⟩² = 1.9, over 3 bands. Summed over the polar modes, α is 3.63, and with a mean phonon of 74 meV the length √(ħ/2mω) is 5.2 Å. The polaron is bound by 285 meV, and its mass is 4.6. The bands' mixing, which is left out, would make the polaron heavier. By direction and band, the masses run from about 0.89 to 11 or more, so one mass stands for them only roughly. So heavy a carrier, with so short a length, may really be a small polaron, which this model doesn't describe."]}, "run_times": {"this_property": ["r²SCAN DFPT Γ-point phonons, permittivity and Born charges with their ground state (15 atoms, 4×4×4 k-mesh, further k-points of its own for the field's response): 45 s on 16 vCPUs (AMD EPYC).", "r²SCAN single point with band energies, 2 runs (15 atoms, 4×4×4 k-mesh, bands at 56 k-points): 13 s each on 4 vCPUs (AMD EPYC).", "Together these used 14 vCPU-minutes."]}}